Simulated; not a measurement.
{"formula": "CuInO2", "space_group": "R-3m", "property": "point defect", "of": {"defect": "Cu on In's site"}, "method": {"name": "r²SCAN supercell at one k-point, searched from several starting structures in PBEsol, corrected for its size, and set against HSE06's band edges", "program": "VASP 6.6.1, with our DFT code for the band edges and the permittivity, and pydefect 0.10.1 for the correction", "known_error": "This sort of defect wasn't checked systematically, but donors' levels deeper than 0.1 eV were 0.4 eV from measured ones on average, and anion vacancies' 0.6 eV; formation energies were 0.5 eV off for Schottky and Frenkel pairs, nearly all in halides, and a like calculation of neutral oxygen vacancies was 0.8 eV off."}, "notes": ["Charges from 0 to −4 were calculated, in a supercell of 64 atoms whose images lie 9.6 Å apart. There, at one mean-value k-point, away from Γ, VASP relaxed 13 defect structures with PBEsol, and then, with r²SCAN, the best at each charge that the defect held. A relaxation stops, often at its first step in the second functional, once it is predicted to gain under 4 meV more in the first or 8 meV in the second, and that gain is counted. One that runs out of steps may have up to 50 meV left. The size correction (after Kumagai and Oba) uses a static permittivity of 6.7 to 9.0 by axis.", "Each charge's spin was chosen in PBEsol, at a k-point that splits degenerate levels, so a higher one may be the true one. Only the nearest neighbours are listed, so longer bonds may be left out.", "The remaining notes are on the crystal's structure and ground state.", "r²SCAN binds monovalent Cu in oxides too weakly against divalent Cu and the metal, by about 0.1 eV for each Cu atom in our test against measurement. So it makes Cu₂O unstable against CuO and Cu, though the real one is stable.", "r²SCAN puts Cu's and Ag's filled d levels too high, so such a compound's gap is typically 0.8 to 1.5 eV too narrow, and can close."], "caution": "Some of these results are doubtful; see the notes after them.", "structure": {"cell": {"a": 3.307, "c": 17.318}, "sites": [["Cu", "3a", 0, 0, 0], ["In", "3b", 0, 0, 0.5], ["O", "6c", 0, 0, 0.1056]], "relaxed_in": "r²SCAN", "starting_structure": "a measured one from the Crystallography Open Database"}, "values": {"stable_charges": null, "transition_levels": null, "formation_energy_with_fermi_level_at_valence_band_top_eV": null, "formation_energy_with_fermi_level_in_mid_gap_eV": null}, "ground_state": {"method": "r²SCAN", "program": "our DFT code", "energy_above_hull_meV_per_atom": 21, "magnetic_order": "none"}, "notes_on_the_results": {"notes": ["The band edges are HSE06's, by our DFT code, 1.7 eV apart. Aligned by the mean electrostatic potential, HSE06's valence-band top lies 0.78 eV below r²SCAN's, and its conduction-band bottom 0.20 eV above r²SCAN's, whose gap is 0.70 eV with the supercell's settings. Unless it is said below, a deep level stays put while those edges move, so its depth changes by that edge's shift.", "The defect's levels aren't settled, since at a charge of −2 a run didn't finish or didn't settle.", "The study goes on without counting those runs of the defect, so none of the numbers below is settled. That leaves no calculated state at a charge of −2, though one there may be stable. It may lie far lower, so any formation energy below may be far too high, and any charge beyond those that were calculated is a guess. As the Fermi level rises through the gap, the defect's charge goes from 0 to −1. (0/−1) lies 1.15 eV above the valence-band top and 0.54 eV below the conduction-band bottom.", "At a charge of −1, with one unpaired electron and 64% of the atoms' spin on one Cu, it has 6 O at 2.03 to 2.26 Å, where In had 6 O at 2.18 Å. At a charge of 0, with two unpaired electrons and 41% of the atoms' spin on one Cu, it has 6 O at 2.08 Å, where In had 6 O at 2.18 Å.", "Formation energy, not settled: 0.71 eV with the Fermi level in mid-gap (0.71 eV at the valence-band top and 0.17 eV at the conduction-band bottom), under the conditions of growth that favour the defect most, with chemical potentials, counted from the elements at 0 K, of 0.00 eV for Cu and −2.31 eV for In, in equilibrium with solid CuO from the Materials Project. These energies put the crystal 21 meV per atom above its competing phases of other formulas, which is within the functional's error, so it is taken as level with them, which narrows the chemical potentials' range or fixes them.", "At a charge of −1 the defect can capture a hole from the valence-band top, which frees 1.15 eV. Its luminescence isn't settled, since its levels aren't, so these numbers are only for information. The atoms then move, by 2.5 amu^½ Å in mass-weighted distance, and give 0.24 eV to phonons, so the emission peaks at 0.91 eV. Of that relaxation, 0.12 eV is the correction for the cell's size, mostly for the ions' polarisation beyond it. The motion and its forces are only those within the cell. By the forces that set off that motion, the phonons' mean energy is 31 meV, and so the Huang–Rhys factor is 7.7. That makes the band 0.21 eV wide at half its height in the cold, and 0.28 eV at 300 K. The two states' parabolas cross 0.85 eV up, which is the classical barrier to capture without light. Any error in HSE06's gap passes into these energies.", "Where Cu has a partly filled d or f shell, its levels are less sure, since r²SCAN misplaces such a shell. No run was made at a positive charge, since the search stops where PBEsol shows no level of the defect's own for more holes, so such a state isn't ruled out."]}, "run_times": {"this_property": ["Our DFT code, r²SCAN single point (4 atoms, 196 k-points): 5 s on 4 vCPUs (AMD EPYC).", "Our DFT code, HSE06 single point with band energies (4 atoms, 256 k-points, bands at 2 k-points): 20 s on 16 vCPUs (AMD EPYC).", "Our DFT code, r²SCAN single point with band energies (4 atoms, 432 k-points, bands at 4 k-points): 5 s on 4 vCPUs (AMD EPYC).", "Our DFT code, r²SCAN DFPT Γ-point phonons, permittivity and Born charges with their ground state (4 atoms, 500 k-points, further k-points of its own for the field's response): 23 s on 16 vCPUs (AMD EPYC).", "pydefect, finite-size charge corrections, 11 runs: 2 to 3 s each on 4 vCPUs (AMD EPYC), summing to 23 s.", "Its runs, timed or not, include those on the perfect crystal, and any on an element, but not those behind its hull of competing phases."]}}